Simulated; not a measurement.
{"fragment": "MeCpH", "formula": "C6H8", "abbreviations": {"MeCpH": "1-methylcyclopentadiene, C6H8"}, "face": "Rh(100)", "about": "Part of a network of reactions for the thermal atomic layer deposition of Rh on itself. The slab was cut from the crystal at rev-vdW-DF2's lattice (a = 3.811 Å), and is 7.6 Å thick, with its lowest 60% of atoms held. In rev-vdW-DF2 its surface energy is 14% above that of the lowest face that was tried, (111). In rev-vdW-DF2's tests of this slab with Cl, CO and an adatom, a finer k-mesh than the energies' moved an energy of adsorption by up to 0.01 eV (0.6%), a wider cell (where the site was the same) by 0.007 eV (0.4%), and more held layers by 0.02 eV (1.1%), where the percentages are of those energies' mean size.", "method": "Plane-wave PAW DFT. rev-vdW-DF2 made the structures and vibrations, from starts that learned potentials proposed, and r²SCAN+rVV10, optB88-vdW and RPBE are single points on those structures. optB88-vdW is close kin to rev-vdW-DF2, so their agreement shows little, and RPBE has no dispersion, so it binds large fragments too weakly. A star marks what is adsorbed. Each fragment is alone in its cell on a clean face, where a film that grows is crowded and rough. Energies are electronic, with no zero-point energy unless they say so. The slab is Rh80, with its lowest 48 atoms held, in a cell of 1.16 nm² by 25 Å, with a dipole correction. Its k-mesh is 2×2 shifted for structures and 3×3 for energies, which are extrapolated from a Gaussian smearing of 0.2 eV. Each energy had a search for lower electronic states. rev-vdW-DF2's also tested for a magnet, and the other methods have spin only where it found one. Free molecules and solids were relaxed in rev-vdW-DF2 too, in cells and meshes of their own, and each method has one cutoff for them and the slab. Atoms count as bonded within 1.22 times the sum of their covalent radii plus 0.1 Å, and hollows of different stacking aren't told apart. Wavenumbers are with the slab held still, so by the reduced mass the stretch of a bond to one of its atoms is too low, by up to about half where that atom is much the lighter.", "search": "The learned potential PET-MAD relaxed 112 starts, which were made by docking it at random sites. It then tried 96 changes to the lowest. Another learned potential relaxed 144 more starts. DFT relaxed 5 of the proposed structures.", "known_errors": ["Against 9 binding energies of H, O and small molecules on Ru, Rh and Ir, derived from measurements, the mean absolute error was 0.33 eV (29% of the mean size) in rev-vdW-DF2, 0.49 (43%) in r²SCAN+rVV10, 0.33 (29%) in optB88-vdW and 0.29 (25%) in RPBE. In rev-vdW-DF2, all of them were too strong. RPBE's error is mostly that of NH₃ and two alkanes, which it binds too weakly or not at all. In rev-vdW-DF2, 7 differences between them of over 0.2 eV (0.61 on average) were 25% off, and 100% had the right sign. So rev-vdW-DF2 missed our pass mark (0.2 eV and 25%, with differences under 50% off and 85% right in sign). Trends between faces are barely tested. No measured case had a halogen, a precursor or a large ligand, or was on Mo or a compound.", "A random 75 early fragments were searched again, about three times as hard and from another seed. In rev-vdW-DF2 that found a state over 0.1 eV lower (3% of a mean formation energy) in 6 of them, by at most 0.8 eV. The larger ones among them had had about 50 to 65 starts on PET-MAD, where later ones have 112."], "first_starts_that_became_something_else_on_PET-MAD": {"cyclo[C(CH3)CCHCHCH2]* + H*": 5, "cyclo[C(CH3)CH2CHCCH]* + H*": 4, "cyclo[C(CH3)CH2CCHCH]* + H*": 3}, "adsorption_energy_eV": {"reaction": "MeCpH(g) → MeCpH*", "rev-vdW-DF2": -2.65, "r²SCAN+rVV10": -3.09, "optB88-vdW": -2.55, "RPBE": -0.94, "range": "2.15 eV, 93% of their mean size (0.54 eV without RPBE)", "signs": "agree"}, "formation_energy_eV": {"reaction": "6 CH4(g) → MeCpH* + 8 H2(g)", "rev-vdW-DF2": 3.82, "r²SCAN+rVV10": 4.22, "optB88-vdW": 3.89, "RPBE": 6.19, "range": "2.37 eV, 52% of their mean size (0.40 eV without RPBE)", "signs": "agree"}, "desorption": {"about": "Whole, by detailed balance with an ideal gas, assuming that every collision sticks with no barrier, on 15 sites a nm². It may react sooner. The adsorbate's atoms vibrate harmonically on a rigid slab, with imaginary modes and those under 50 cm⁻¹ raised to that, which understates the entropy of what is loosely bound.", "°C": [200, 300, 400], "rev-vdW-DF2_zero_point_change_on_adsorbing_eV": -0.03, "free_energy_of_adsorption_at_10_Pa_eV": {"rev-vdW-DF2": [-1.28, -0.99, -0.71], "r²SCAN+rVV10": [-1.72, -1.43, -1.14], "optB88-vdW": [-1.18, -0.89, -0.61], "RPBE": [0.43, 0.72, 1.01]}, "log10_rate_constant_per_s": {"rev-vdW-DF2": [-9.7, -4.8, -1.4], "r²SCAN+rVV10": [-14.4, -8.6, -4.7], "optB88-vdW": [-8.7, -4.0, -0.7], "RPBE": [8.5, 10.2, 11.4], "range": [22.9, 18.8, 16.1], "range_without_RPBE": [5.7, 4.6, 4.0]}}, "in_rev-vdW-DF2": {"bonded": "C to 1 Rh (×4); H to 1 Rh", "bonds_to_the_slab_Å": {"C5–Rh(s)": [2.13], "C6–Rh(s)": [2.24], "C8–Rh(s)": [2.19], "C10–Rh(s)": [2.12], "H14–Rh(s)": [1.88]}, "own_bonds_Å": {"C1–C5": 1.51, "C5–C6": 1.47, "C6–C8": 1.44, "C8–C10": 1.47, "C5–C12": 1.53, "C10–C12": 1.52, "C12–H14": 1.16}, "bader_charge_e": -0.12, "bader_charges_e": {"C1": 0.02, "C5": -0.06, "C6": -0.1, "C8": -0.09, "C10": -0.09, "C12": -0.01}, "work_function_eV": {"clean": 5.37, "with_it": 4.47}, "d_band_centre_of_the_bonded_atoms_when_clean_eV": -1.69, "largest_move_of_a_slab_atom_Å": 0.11, "wavenumbers_cm-1": "59 94 108 190 230 279 287 351 384 480 564 598 722 765 782 837 867 874 911 932 968 990 1014 1039 1104 1176 1196 1253 1309 1336 1350 1417 1421 1499 2329 2848 2883 2956 2997 3001 3069 3081", "poses_and_their_eV_above_it_on_the_structures_mesh": [["C to 1 Rh (×4); H to 1 Rh", 0.0], ["C to 1 Rh (×4)", 0.05], ["C to 1 Rh (×2); C to 2 Rh (×2)", 0.06]], "structure_Å": "C1 0.00 0.00 2.96; H2 -0.12 0.23 4.04; H3 1.07 -0.11 2.75; H4 -0.48 -0.97 2.76; C5 -0.62 1.10 2.13; C6 0.01 2.43 2.12; H7 1.04 2.57 2.46; C8 -0.99 3.47 2.12; H9 -0.81 4.48 2.49; C10 -2.33 2.87 2.08; H11 -3.14 3.37 2.62; C12 -2.11 1.39 2.36; H13 -2.34 1.18 3.43; H14 -2.85 0.63 1.91; Rh(s) -0.20 0.67 0.08; Rh(s) -0.15 3.38 0.10; Rh(s) -2.86 3.32 0.08; Rh(s) -2.91 0.62 0.03"}, "run_times": ["a search for a fragment's poses with the learned potential PET-MAD (94 atoms): 767 s on 16 vCPUs (AMD EPYC).", "relaxations with a learned potential, and not DFT (94 atoms): 24 s on one shared H100.", "rev-vdW-DF2 relaxation of a slab, 6 runs (80 to 94 atoms): 67 to 459 s each on 16 vCPUs (AMD EPYC, Intel Xeon).", "rev-vdW-DF2 single point on a slab, with a search for lower electronic states, 4 runs (80 to 94 atoms): 36 to 795 s each on 16 vCPUs (AMD EPYC, Intel Xeon).", "r²SCAN+rVV10 single point on a slab, with a search for lower electronic states, 2 runs (80 to 94 atoms): 157 to 362 s each on 16 vCPUs (AMD EPYC, Intel Xeon).", "optB88-vdW single point on a slab, with a search for lower electronic states, 2 runs (80 to 94 atoms): 129 to 151 s each on 16 vCPUs (Intel Xeon).", "RPBE single point on a slab, with a search for lower electronic states, 2 runs (80 to 94 atoms): 77 to 153 s each on 16 vCPUs (AMD EPYC, Intel Xeon).", "rev-vdW-DF2 force constants of an adsorbate by finite differences in the DFT code, 3 runs (94 atoms): 476 to 571 s each on 16 vCPUs (AMD EPYC)."]}